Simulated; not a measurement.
{"formula": "KIO2F2", "space_group": "Pca2_1", "property": "band gap under pressure", "method": {"name": "r²SCAN, from cells of slightly less and more volume with the shape and atoms relaxed, at 0 K", "program": "dft", "known_error": "In our tests of r²SCAN on nine mostly stiff crystals without moments, the gap's dE/d ln V was on average 1.0 eV from the measured one and its dE/dP 7 meV per GPa, though a soft crystal's error per GPa can be many times that."}, "notes": ["The slopes leave out spin–orbit coupling, which can change them.", "The remaining notes are on the crystal's structure and ground state.", "The gap of a halide in r²SCAN is typically 25 to 35% too narrow, by our tests.", "With spin–orbit coupling a gap in r²SCAN is usually too narrow, so it needn't be nearer the real one than the gap without."], "structure": {"cell": {"a": 8.296, "b": 6.076, "c": 8.319}, "sites": [["K", "4a", 0.2108, 0.0374, 0], ["I", "4a", -0.003, 0.4319, 0.2838], ["O", "4a", 0.0433, 0.6527, 0.9853], ["O", "4a", 0.2002, 0.3386, 0.2606], ["F", "4a", 0.0692, 0.7278, 0.3635], ["F", "4a", 0.0794, 0.8706, 0.7069]], "relaxed_in": "r²SCAN", "starting_structure": "a calculated one from the Materials Project"}, "values": {"gap_slope_with_pressure_meV_per_GPa": -114, "gap_slope_with_log_volume_eV": 2.58, "least_direct_gap_slope_with_log_volume_eV": 2.61, "hydrostatic_bulk_modulus_GPa": 22.6}, "ground_state": {"method": "r²SCAN", "program": "dft", "energy_above_hull_meV_per_atom": 0, "band_gap_eV": 4.75, "band_gap_with_spin_orbit_eV": 4.51, "magnetic_order": "none"}, "notes_on_the_results": {"notes": ["With 2% less and more volume (steps of 0.02 in ln V), and the shape and atoms relaxed, the pressure changes by +0.48 and −0.42 GPa, which is a bulk modulus of 22.6 GPa. Each 1% of volume changes a by 0.47%, b by 0.03% and c by 0.50%.", "The r²SCAN gap changes by −52 meV when squeezed and by +51 meV when stretched, so dE/d ln V is 2.58 eV and dE/dP is −114.0 meV per GPa.", "The least direct gap changes by −53 meV when squeezed and by +52 meV when stretched, so its dE/d ln V is 2.61 eV and its dE/dP is −115.5 meV per GPa."]}, "run_times": {"this_property": ["r²SCAN relaxation in a fixed cell, 8 runs (24 atoms, 96 k-points): from 26 s (3 steps) to 47 s (6 steps) on 16 vCPUs (AMD EPYC), summing to 4.6 min.", "r²SCAN single point with band energies, 3 runs (24 atoms, 24 k-points): from 15 s (bands at 34 k-points) to 24 s (bands at 50 k-points) on 16 vCPUs (AMD EPYC), summing to 63 s.", "Together these used 91 vCPU-minutes."]}}